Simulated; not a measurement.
{"formula": "Ca10Si3O12(SO4)3F2", "space_group": "P-6", "property": "effective masses", "method": {"name": "r²SCAN without spin–orbit coupling or phonons, as the bare bands' conductivity masses, averaged over each edge's carriers at 300 K", "program": "The DFT code and BoltzTraP2 26.3.1", "known_error": "We have no test on bands as narrow as its holes', whose masses depend strongly on the functional, and whose real carriers often hop as small polarons, while in our tests the electrons' masses of 12 semiconductors were 8% off HSE06's."}, "notes": ["A carrier's mass is the harmonic mean over directions.", "The distance to the next band is the least at one k-point, among the states within 0.1 eV of the edge.", "A density-of-states mass gives the effective density of states at 300 K, and can lie under the conductivity mass where a band isn't parabolic.", "Values are capped at 50 mₑ. A heavier mass is only rough, and the interpolation's noise can make it far too light.", "The remaining notes are on the crystal's structure and ground state.", "The gap in r²SCAN is typically 20 to 30% too narrow, by our tests."], "values": {"electron_mass_mₑ": 0.55, "electron_masses_by_direction_mₑ": {"in the ab plane": 0.54, "along c": 0.58}, "electron_density_of_states_mass_mₑ": 0.54, "effective_density_of_conduction_states_at_300_K_per_cm3": 1e+19, "conduction_bottom_at": "Γ", "distance_to_the_next_conduction_band_eV": 0.72, "hole_mass_mₑ": 17, "hole_masses_by_direction_mₑ": {"in the ab plane": "over 50", "along c": 5.8}, "hole_density_of_states_mass_mₑ": 12, "effective_density_of_valence_states_at_300_K_per_cm3": 1.1e+21, "valence_top_at": "Γ", "distance_to_the_next_valence_band_eV": 0.22}, "structure": {"cell": {"a": 9.408, "c": 6.916}, "sites": [["Ca", "2g", 0, 0, 0.2243], ["Ca", "2h", "1/3", "2/3", 0.227], ["Ca", "3j", 0.4224, 0.0857, 0], ["Ca", "3k", 0.4308, 0.3462, 0.5], ["Si", "3j", 0.056, 0.6959, 0], ["S", "3k", 0.0433, 0.3003, 0.5], ["O", "3j", 0.1928, 0.1606, 0], ["O", "3j", 0.197, 0.453, 0], ["O", "3k", 0.074, 0.8677, 0.5], ["O", "3k", 0.1623, 0.4779, 0.5], ["O", "6l", 0.0014, 0.5788, 0.1922], ["O", "6l", 0.3153, 0.0644, 0.3288], ["F", "1e", "2/3", "1/3", 0], ["F", "1f", "2/3", "1/3", 0.5]], "relaxed_in": "r²SCAN", "starting_structure": "a calculated one from the Materials Project"}, "ground_state": {"method": "r²SCAN", "program": "dft", "energy_above_hull_meV_per_atom": 11, "magnetic_order": "none"}, "notes_on_the_results": {"notes": ["Holes, whose edge lies at Γ: 370 mₑ in the ab plane and 5.76 along c, with a harmonic mean of 16.8. Their density-of-states mass, with all bands and valleys, is 12.1 mₑ. At the edge's own wavevector, the next band lies 0.29 eV lower. Among the states within 0.1 eV of the edge, that vertical distance falls to about 0.22 eV."]}, "run_times": {"this_property": ["r²SCAN single point with band energies, 5 runs (42 atoms, 36 k-points): from 18 s (bands at 20 k-points) to 4.2 min (bands at 320 k-points) on 16 vCPUs (AMD EPYC), summing to 10 min.", "BoltzTraP2, band interpolation and Boltzmann transport (42 atoms, 6 bands, 115 irreducible k-points): 3 s on 4 vCPUs (AMD EPYC).", "Together these used 2.7 vCPU-hours."]}}